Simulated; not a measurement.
{"formula": "Cu2Sb", "space_group": "P4/nmm", "property": "relaxed structure and ground state", "method": {"name": "r²SCAN+rVV10", "program": "dft", "spin_orbit_shift_from": {"band gap": "r²SCAN+rVV10+SOC", "formation energy": "r²SCAN+rVV10+SOC"}, "in_general": "The crystal is relaxed with density functional theory in a plane-wave PAW code, using r²SCAN+rVV10, with spin. That is r²SCAN, a meta-GGA functional, with the nonlocal rVV10 term for dispersion forces. DFT starts from a learned potential's guess (PET-MAD or PET-OMat) where that lies near the starting structure, and from the starting structure too where the guess goes far. A few collinear magnetic orders are tried wherever a moment survives, and the relaxation keeps the starting symmetry unless such an order lowers it. All this is at 0 K, for perfectly ordered crystals, without zero-point energy, spin–orbit coupling or a Hubbard U."}, "structure": {"origin_choice": 2, "cell": {"a": 3.975, "c": 6.038}, "sites": [["Cu", "2a", 0.75, 0.25, 0], ["Cu", "2c", 0.25, 0.25, 0.2657], ["Sb", "2c", 0.25, 0.25, 0.7007]], "relaxed_in": "r²SCAN+rVV10", "starting_structure": "a measured one from the Crystallography Open Database", "before_relaxation": {"space_group": "P4/nmm", "origin_choice": 2, "cell": {"a": 4.001, "c": 6.104}, "sites": [["Cu", "2a", 0.75, 0.25, 0], ["Cu", "2c", 0.25, 0.25, 0.27], ["Sb", "2c", 0.25, 0.25, 0.7]]}}, "values": {"volume_Å3_per_atom": 15.9, "density_g_per_cm3": 8.66, "formation_energy_eV_per_atom": 0.023, "cohesive_energy_eV_per_atom": 3.66, "band_gap_eV": 0.0, "formation_energy_with_spin_orbit_eV_per_atom": 0.026, "band_gap_with_spin_orbit_eV": 0.0, "magnetic_order": "none"}, "measured": ["Measured at an unlisted temperature: a = 4.001 Å and c = 6.104 Å (Zeitschrift für Kristallographie 171, 23, 1985; COD 9008317). The relaxed volume is 2.4% smaller. In the measured cell, the relaxed fractional coordinates put every atom within 0.03 Å of its measured place."], "notes_on_the_results": {"notes": ["Relaxed Cu₂Sb: space group P4/nmm, 6 atoms in the primitive cell, 15.90 Å³ per atom, 8.66 g/cm³", "Neighbours: Cu1 has 8 Cu (4 at 2.55 and 4 at 2.81 Å) and 4 Sb at 2.69 Å [cuboctahedron]. Cu2 has 4 Cu at 2.55 Å and 5 Sb (1 at 2.63 and 4 at 2.82 Å). Sb has 9 Cu (1 at 2.63, 4 at 2.69 and 4 at 2.82 Å). The shortest Sb–Sb distance is 3.71 Å.", "Formation energy: 0.023 eV per atom, from fcc Cu (space group Fm-3m) and rhombohedral Sb (space group R-3m).", "Magnetism: no moments. No lower state came from starting with parallel spins.", "Band gap (r²SCAN+rVV10): none, so it is a metal. The density of states at the Fermi level, averaged over about 0.1 eV, is 0.26 per eV per atom.", "In r²SCAN+rVV10 it is a metal with spin–orbit coupling and without it. The coupling hardly changes the density of states at the Fermi level.", "In r²SCAN+rVV10 the coupling raises the formation energy by 0.003 eV per atom, to 0.026."]}, "run_times": {"this_calculation": ["r²SCAN+rVV10 single point, 5 runs (6 atoms): from 5 s (96 k-points, spin-polarised) to 9 s (968 k-points) on 4 vCPUs (AMD EPYC), summing to 34 s.", "r²SCAN+rVV10 relaxation (6 atoms, 384 k-points, 5 steps): 9 s on 4 vCPUs (AMD EPYC).", "r²SCAN+rVV10 single point with band energies (6 atoms, 490 k-points, bands at 233 k-points): 4 s on 16 vCPUs (AMD EPYC).", "r²SCAN+rVV10 single point with density of states (6 atoms, 216 k-points, 1,728-point k-mesh for the density of states): 8 s on 4 vCPUs (AMD EPYC).", "r²SCAN+rVV10+SOC single point with density of states (6 atoms, 216 k-points, 1,728-point k-mesh for the density of states): 9 s on 16 vCPUs (AMD EPYC).", "Together these used 6.9 vCPU-minutes."]}}